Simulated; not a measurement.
{"formula": "SrGa2Si2O8", "space_group": "P2_1/c", "property": "effective masses", "method": {"name": "r²SCAN without spin–orbit coupling or phonons, as the bare bands' conductivity masses, averaged over each edge's carriers at 300 K", "program": "The DFT code and BoltzTraP2 26.3.1", "known_error": "We have no test on bands as narrow as its holes', whose masses depend strongly on the functional, and whose real carriers often hop as small polarons, while in our tests the electrons' masses of 12 semiconductors were 8% off HSE06's."}, "notes": ["A carrier's mass is the harmonic mean over directions.", "The distance to the next band is the least at one k-point, among the states within 0.1 eV of the edge.", "The remaining notes are on the crystal's structure and ground state.", "The gap in r²SCAN is typically 20 to 30% too narrow, by our tests."], "caution": "The crystal's structure or ground state is in some doubt; see the notes after the results.", "structure": {"cell": {"a": 8.406, "b": 9.512, "c": 9.01, "beta": 90.72}, "sites": [["Sr", "4e", 0.2484, 0.0865, 0.1113], ["Ga", "4e", 0.0731, 0.6902, 0.0534], ["Ga", "4e", 0.4305, 0.0747, 0.7282], ["Si", "4e", 0.0595, 0.0817, 0.7435], ["Si", "4e", 0.4463, 0.7008, 0.062], ["O", "4e", 0.0115, 0.0689, 0.3098], ["O", "4e", 0.0593, 0.6285, 0.6232], ["O", "4e", 0.0635, 0.1932, 0.6074], ["O", "4e", 0.2365, 0.0741, 0.8197], ["O", "4e", 0.2747, 0.6441, 0.0067], ["O", "4e", 0.4261, 0.1965, 0.5727], ["O", "4e", 0.4382, 0.6363, 0.6193], ["O", "4e", 0.4842, 0.0985, 0.3058]], "relaxed_in": "r²SCAN", "starting_structure": "a calculated one from the Materials Project"}, "values": {"electron_mass_mₑ": 0.47, "electron_masses_by_direction_mₑ": {"at 18° from [101]": 0.48, "across that direction": 0.46}, "electron_density_of_states_mass_mₑ": 0.46, "effective_density_of_conduction_states_at_300_K_per_cm3": 7.8e+18, "conduction_bottom_at": "Γ", "distance_to_the_next_conduction_band_eV": 1.66, "hole_mass_mₑ": 11, "hole_masses_by_direction_mₑ": {"at 6° from c": 5.2, "along b": 22, "at 6° from the normal to the bc plane": 39}, "hole_density_of_states_mass_mₑ": 13, "effective_density_of_valence_states_at_300_K_per_cm3": 1.2e+21, "valence_top_at": "Γ", "distance_to_the_next_valence_band_eV": 0.0}, "ground_state": {"method": "r²SCAN", "program": "dft", "energy_above_hull_meV_per_atom": 0, "magnetic_order": "none"}, "notes_on_the_results": {"notes": ["The remaining notes are on the crystal's structure and ground state.", "Learned potentials relaxed some other structures of this formula and put them higher, and DFT didn't calculate them, so one may still be lower."]}, "run_times": {"this_property": ["r²SCAN single point with band energies, 5 runs (52 atoms, 16 k-points): from 28 s (bands at 32 k-points) to 2.1 min (bands at 320 k-points) on 16 vCPUs (AMD EPYC), summing to 7.4 min.", "BoltzTraP2, band interpolation and Boltzmann transport (52 atoms, 13 bands, 327 irreducible k-points): 5 s on 4 vCPUs (AMD EPYC).", "Together these used 2.0 vCPU-hours."]}}